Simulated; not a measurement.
{"material": "amorphous Ti₅₁Zr₂₄Nb₂₀La₅ oxide", "family": "optical oxide films and glasses", "design": {"base": "Ti", "second": "La", "second_percent": 5, "third": "Nb", "third_percent": 20, "fourth": "Zr", "fourth_percent": 24}, "nominal_atomic_percent": {"La": 1.63, "Nb": 6.5, "O": 67.48, "Ti": 16.59, "Zr": 7.8}, "method": "One cell of this glass, which learned potentials quenched from the melt and DFT then relaxed. One cell's values scatter about the glass's. Springs kept the hot anions from pairing. So fast a quench leaves more disorder than a real glass has, and the composition may really crystallise or unmix. VASP then calculated the cells in r²SCAN+rVV10 at one k-point, without spin. A cell counts as relaxed if no force is over 0.15 eV/Å. A learned potential proposes how the ions follow a strain or a field, and directions in which it slides are pinned. That can leave one cell's modulus a fifth too high. The moduli are Voigt's averages, an upper bound. Neighbours are counted within 1.32 times the cation's usual distance to its three nearest anions, and their means are over the cations. The mean bond length averages each kind of bond's median. The formation energy is from the elements' crystals and molecules, whose runs had their own cutoff and k-meshes, with no correction. The electrons' responses are plain r²SCAN's. The spectrum is of independent electrons on a finer mesh, with the empty bands raised by HSE06's shift. Tauc's line is fitted where α is 30,000 to 200,000 per cm, and no gap is given where it ends well below the cells' lowest transitions. The index is at 633 nm, from ε∞ in a finite field, with that spectrum's dispersion.", "check_against_measurements": {"summary": "Against measurements on dense films and bulk glasses of oxides and oxynitrides, this method's mean error, and its root-mean-square error in a change, were: density 1% low and 5% (45 cases); Young's modulus 18% low and 21% (29 cases); index 1% high and 3% (34 cases); dielectric constant κ 3% low and 37% (76 cases); Tauc gap 13% low and 23% (31 cases, and 1 with no value). Over amorphous materials of all sorts, they were 1% high and 2% for 50 bond lengths, and 1% high and 13% for 53 coordination numbers. No formation energy or thermal conductivity was compared.", "properties": {"density": {"bar": "met", "least_change_taken_as_resolved": "12%"}, "Young's modulus": {"bar": "missed, with an error in a change of 21% (23% among films), against a bar of 11% and 64% for predicting no change", "least_change_taken_as_resolved": "26%"}, "refractive index": {"bar": "missed, with an error in a change of 4.1% among films, against a bar of 3.5% and 19% for predicting no change", "least_change_taken_as_resolved": "7%"}, "dielectric constant κ": {"bar": "missed, with an error in a change of 37% (45% among films), against a bar of 15% and 90% for predicting no change", "least_change_taken_as_resolved": "57%"}, "Tauc gap": {"bar": "missed, with an error in a change of 23%, against a bar of 9% and 39% for predicting no change", "least_change_taken_as_resolved": "26%"}, "mean bond length": {"bar": "missed, with an error in a change of 2.7% among films, against a bar of 2% and 22% for predicting no change", "least_change_taken_as_resolved": "4%"}, "mean coordination number": {"bar": "missed, with an error in a change of 13% (15% among films), against a bar of 10% and 69% for predicting no change", "least_change_taken_as_resolved": "17%"}}}, "atoms_in_the_cell": {"La": 1, "Nb": 7, "O": 69, "Ti": 17, "Zr": 8}, "density_g_per_cm3": 4.704, "youngs_modulus_gpa": 101.883, "mean_coordination": 6.152, "mean_bond_length_angstrom": 2.036, "formation_energy_ev_per_atom": -3.312, "static_dielectric_constant": 27.58, "refractive_index": 2.346, "tauc_gap_ev": 4.06, "bulk_modulus_gpa": 95.499, "shear_modulus_gpa": 38.528, "electronic_dielectric_constant": 5.212, "hse06_gap_between_levels_at_gamma_ev": 4.112, "failures": [], "structure_from_the_learned_potential": {"cubic_cell_side_angstrom": 10.683, "positions_angstrom": {"La": [[1.81, 3.751, 7.883]], "Nb": [[5.646, 9.277, 6.341], [1.44, 6.267, 0.225], [0.563, 7.211, 7.87], [7.84, 0.074, 1.722], [10.574, 8.98, 4.686], [4.248, 0.307, 0.021], [5.189, 2.399, 6.782]], "O": [[10.627, 1.897, 0.572], [1.686, 4.189, 0.55], [6.009, 3.325, 8.315], [7.625, 5.358, 9.452], [7.38, 6.593, 3.319], [5.574, 0.296, 1.583], [8.305, 2.478, 9.171], [4.558, 6.377, 7.55], [7.185, 9.935, 5.561], [4.449, 2.038, 4.795], [1.862, 6.287, 6.761], [0.196, 10.345, 10.347], [0.292, 7.754, 9.844], [1.704, 3.061, 5.491], [10.403, 8.036, 6.364], [3.689, 5.89, 4.476], [8.152, 6.959, 0.952], [7.541, 9.22, 2.743], [9.6, 7.895, 3.685], [6.213, 7.448, 5.403], [3.569, 1.989, 0.541], [1.529, 5.789, 9.092], [7.623, 2.03, 1.172], [3.136, 3.453, 3.098], [9.685, 10.596, 5.137], [5.355, 6.429, 0.061], [10.209, 4.115, 2.361], [3.213, 0.518, 3.003], [10.53, 3.441, 9.239], [5.852, 3.872, 0.174], [4.586, 4.04, 6.108], [5.01, 9.681, 4.083], [0.888, 1.963, 3.29], [1.081, 1.281, 8.052], [8.911, 0.09, 8.118], [1.056, 9.797, 3.295], [8.789, 2.514, 4.136], [7.066, 0.938, 3.56], [10.132, 5.545, 0.243], [3.73, 8.626, 6.028], [9.121, 5.275, 4.502], [1.772, 7.923, 4.608], [3.512, 2.083, 7.67], [0.654, 6.903, 1.972], [1.509, 9.053, 7.993], [3.305, 10.304, 9.147], [5.483, 7.519, 2.281], [2.263, 0.222, 5.324], [5.737, 1.003, 9.662], [10.018, 3.579, 6.506], [2.424, 10.268, 0.727], [9.595, 0.083, 2.132], [7.775, 4.573, 1.969], [2.629, 7.791, 10.494], [5.1, 5.012, 2.427], [2.982, 5.984, 1.505], [7.448, 5.189, 6.802], [1.033, 5.345, 4.041], [3.729, 4.441, 9.617], [5.511, 2.669, 2.69], [7.86, 10.203, 10.641], [9.823, 5.969, 8.154], [7.038, 1.852, 6.294], [8.503, 8.097, 8.945], [6.579, 4.166, 4.372], [4.888, 9.121, 0.17], [4.803, 0.282, 6.69], [6.169, 9.057, 8.08], [3.189, 8.315, 2.579]], "Ti": [[4.587, 4.02, 4.089], [7.371, 3.024, 2.905], [8.093, 0.922, 5.131], [2.429, 1.925, 4.299], [4.179, 7.733, 0.928], [7.418, 5.644, 5.076], [8.821, 6.619, 9.946], [1.62, 9.322, 9.877], [2.951, 9.402, 3.981], [10.662, 3.707, 0.595], [7.751, 9.682, 8.89], [6.441, 5.916, 1.595], [6.737, 2.463, 10.116], [6.388, 8.23, 3.648], [3.535, 6.754, 6.131], [2.092, 6.524, 3.317], [5.054, 0.841, 3.231]], "Zr": [[3.866, 3.953, 1.004], [5.42, 5.232, 8.992], [10.165, 1.285, 9.236], [0.907, 0.477, 1.789], [10.573, 3.639, 4.479], [9.398, 6.08, 2.486], [8.782, 4.159, 7.928], [2.652, 0.192, 7.299]]}}, "structure_relaxed_by_dft": {"cubic_cell_side_angstrom": 10.666, "positions_angstrom": {"La": [[1.774, 3.711, 7.826]], "Nb": [[5.549, 9.262, 6.26], [1.474, 6.197, 0.203], [0.663, 7.194, 7.795], [7.935, 0.166, 1.765], [10.592, 8.964, 4.654], [4.268, 0.27, 10.599], [5.096, 2.393, 6.723]], "O": [[10.594, 1.867, 0.567], [1.653, 4.153, 0.599], [5.867, 3.378, 8.091], [7.641, 5.456, 9.498], [7.444, 6.683, 3.403], [5.633, 0.513, 1.443], [8.193, 2.569, 9.147], [4.701, 6.286, 7.628], [7.14, 9.667, 5.241], [4.415, 2.01, 4.754], [2.012, 6.271, 6.726], [0.224, 10.312, 10.315], [0.311, 7.726, 9.825], [1.674, 3.01, 5.465], [10.421, 7.935, 6.288], [3.662, 5.859, 4.355], [8.201, 6.929, 1.055], [7.414, 9.196, 2.403], [9.59, 7.947, 3.611], [6.067, 7.315, 5.38], [3.5, 1.92, 0.447], [1.455, 5.719, 9.021], [7.783, 2.187, 1.368], [3.106, 3.41, 3.061], [9.688, 10.554, 5.186], [5.434, 6.407, 0.17], [10.143, 4.04, 2.396], [3.21, 0.545, 2.911], [10.479, 3.399, 9.251], [5.844, 3.583, 0.073], [4.357, 4.087, 6.025], [4.929, 9.703, 4.036], [0.874, 1.933, 3.262], [0.959, 1.231, 8.008], [8.769, 0.098, 8.018], [1.082, 9.796, 3.244], [8.755, 2.469, 4.288], [7.086, 0.904, 3.519], [10.122, 5.516, 0.252], [3.766, 8.444, 6.026], [9.063, 5.252, 4.523], [1.756, 7.939, 4.553], [3.452, 2.046, 7.66], [0.701, 6.897, 1.907], [1.501, 8.982, 7.947], [3.275, 10.23, 9.074], [5.445, 7.53, 2.418], [2.254, 0.158, 5.276], [5.776, 0.819, 9.459], [10.098, 3.758, 6.574], [2.478, 10.149, 0.698], [9.66, 0.041, 2.195], [7.74, 4.633, 2.086], [2.69, 7.702, 10.423], [5.124, 4.964, 2.375], [3.008, 5.941, 1.507], [7.471, 5.195, 6.845], [0.946, 5.368, 3.994], [3.724, 4.546, 9.722], [5.546, 2.681, 2.736], [8.039, 0.265, 10.506], [9.721, 6.178, 8.204], [6.899, 1.648, 6.254], [8.287, 8.396, 9.431], [6.507, 4.189, 4.478], [4.935, 9.11, 0.223], [4.7, 0.23, 6.647], [6.209, 9.042, 7.939], [3.15, 8.263, 2.529]], "Ti": [[4.541, 4.039, 4.057], [7.386, 3.084, 3.027], [8.056, 0.815, 5.144], [2.407, 1.907, 4.246], [4.198, 7.688, 0.97], [7.357, 5.672, 5.149], [8.846, 6.766, 9.986], [1.634, 9.256, 9.874], [2.941, 9.375, 3.925], [10.599, 3.686, 0.629], [7.529, 9.927, 8.951], [6.48, 6.026, 1.727], [6.866, 2.177, 10.309], [6.507, 8.276, 3.697], [3.75, 6.545, 6.138], [2.102, 6.513, 3.295], [5.047, 0.864, 3.167]], "Zr": [[3.878, 3.891, 0.993], [5.515, 5.167, 9.07], [10.037, 1.251, 9.252], [0.987, 0.478, 1.733], [10.535, 3.642, 4.517], [9.446, 6.057, 2.542], [8.846, 4.293, 8.025], [2.54, 0.183, 7.274]]}}, "run_times": ["melt and quench on the learned potential PET-MAD-S 1.6 (with VASP's single points, to correct its pressure), 6 runs (98 to 102 atoms): 9,769 to 10,249 s each on 4 vCPUs (AMD EPYC).", "r²SCAN+rVV10 relaxation in VASP, 6 runs (98 to 102 atoms): 482 to 7,621 s each on 16 vCPUs (AMD EPYC, Intel Xeon).", "r²SCAN response to a field in VASP, 4 runs (98 to 102 atoms): 2,247 to 4,502 s each on 16 vCPUs (AMD EPYC, Intel Xeon).", "r²SCAN response to a field in VASP (again, by damped steps, as the Born charges had missed their sum rule), 2 runs (101 to 102 atoms): 3,663 to 4,985 s each on 16 vCPUs (AMD EPYC, Intel Xeon).", "r²SCAN+rVV10 force constants in VASP, 4 runs (98 to 102 atoms): 994 to 2,280 s each on 16 vCPUs (AMD EPYC).", "r²SCAN+rVV10 elastic constants in VASP, 6 runs (98 to 102 atoms): 1,366 to 1,941 s each on 16 vCPUs (AMD EPYC, Intel Xeon).", "HSE06 levels in VASP, 4 runs (98 to 102 atoms): 272 to 434 s each on 16 vCPUs (AMD EPYC, Intel Xeon).", "r²SCAN optical spectrum in VASP, 4 runs (98 to 102 atoms): 771 to 1,251 s each on 16 vCPUs (AMD EPYC, Intel Xeon)."]}